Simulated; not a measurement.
{"series": "Selective deposition: each inhibitor on amorphous Ta₂O₅ with 4.7 OH per nm²", "what_changes": "the inhibitor", "about": "These values are gathered from the members' own records, and the series may have further members that aren't given here. A pair of members is compared in the methods that have both. The methods disagree on it if two put it in opposite orders, each by more than any stated margin, and it's otherwise too close to tell if one is within that margin. Signs are counted likewise. A percentage is null where the mean size is within the margin. Agreement between methods doesn't show that they're right.", "quantities": [{"quantity": "the whole molecule's adsorption energy, in eV", "methods_and_checks": ["Plane-wave PAW DFT on slabs in the DFT code. Learned potentials proposed the structures, r²SCAN+rVV10 converged them, and any other method is a single point on those. Energies have no zero-point terms. The fastest of the searched reactions is taken for each member, by transition-state theory at 250 °C and 10 Pa, so its sort can change along the series. No rate can exceed the gas's collisions with a site. A star marks what is bound to the surface, and an amorphous face is one small patch, whose sites may not be typical. A product can fall back until its by-product leaves, or until a further step uses it up, which is assumed to take a second. An H atom that splits off an arriving molecule on a metal is assumed not to return. This method's transition states missed our check against measurements: r²SCAN+rVV10 put 18 of 19, mostly of small molecules on silicon and metals, lower against the gas than experiments do, and was off by 0.38 eV on average (76% of their mean size, or 3.7 decades in a rate at 250 °C), and rev-vdW-DF2 by 0.30 eV (59%). A second check judged r²SCAN+rVV10's mean errors by pass marks that we fixed beforehand. Its measurements are mostly of small molecules, and its desorptions mostly of weakly bound ones, near 200 K. The 55 free-energy barriers to desorption from metals were 22% off, mostly too high, which passes, but is no better than guessing one value for all (rev-vdW-DF2 was 30% off, mostly too low, and misses). Without Au and Ag r²SCAN+rVV10's error is 32%, which would miss. The 31 on bare oxides and graphite were 18% off, which passes (rev-vdW-DF2 was 29% off, and misses). The 20 prefactors of desorption were 1.5 decades off, mostly too high, which only just passes, but is no better than guessing one value for all. The 16 free-energy barriers to a first reaction on metals were 26% off, mostly too low, which misses (rev-vdW-DF2 was 26% off, mostly too low, and misses). The 14 free-energy barriers to a layer's decomposition on metals were 51% off, mostly too high, which misses, and is no better than guessing one value for all (rev-vdW-DF2 was 50% off, and misses). The worst was four times too high, in a perfect layer that left its fragments no free site, and 3 more layers gave no value. The 10 chances that a precursor reacts at a collision were 4.2 decades off, too high in 8, which misses, and is no better than guessing one value for all (rev-vdW-DF2 was 4.0 decades off, too high in 8, and misses). About half of those references are our estimates from the dose that saturates a face, whereas the calculation is for its best site. The 12 chances that H₂ or CH₄ reacts at a collision with a metal were 1.6 decades off, too high in 12, which passes (rev-vdW-DF2 was 1.0 decades off, too high in 10, and passes). The 43 full layers' densities were 27% off, which misses. On metals the outcome was right for 42 of 43 molecules that react on heating, and 18 of 27 that leave whole, which misses. Another 5 of its slowest cases hadn't ended. No rate was checked for a precursor of Mo, Ru or Hf, on a native oxide, or for any precursor on a layer. These are calculated steps on ideal slabs, and no forecast of whether or where a film grows, even where the methods agree. A rule that we built on such steps called 22 of 50 published cases of selective deposition rightly (44%), where always saying “no selectivity” gets 25."], "members": [{"member": "AcOH [acetic acid]", "r²SCAN+rVV10": -1.56, "rev-vdW-DF2": -1.42, "optB88-vdW": -1.59, "HSE06-D3(BJ)": -1.51, "ωB97M-V": -1.53}, {"member": "BuPO₃H₂ [butylphosphonic acid]", "r²SCAN+rVV10": -2.28, "rev-vdW-DF2": -2.03, "optB88-vdW": -2.25, "HSE06-D3(BJ)": -2.28, "ωB97M-V": -2.26}, {"member": "BuSH [butanethiol]", "r²SCAN+rVV10": -1.26, "rev-vdW-DF2": -1.14, "optB88-vdW": -1.41, "HSE06-D3(BJ)": -1.38, "ωB97M-V": -1.31}, {"member": "EtOH [ethanol]", "r²SCAN+rVV10": -1.2, "rev-vdW-DF2": -1.05, "optB88-vdW": -1.24, "HSE06-D3(BJ)": -1.15, "ωB97M-V": -1.25}, {"member": "Hacac [acetylacetone (enol)]", "r²SCAN+rVV10": -1.36, "rev-vdW-DF2": -1.17, "optB88-vdW": -1.46, "HSE06-D3(BJ)": -1.46, "ωB97M-V": -1.44}, {"member": "Si(nPr)(OMe)₃ [trimethoxy(propyl)silane]", "r²SCAN+rVV10": -1.62, "rev-vdW-DF2": -1.33, "optB88-vdW": -1.71, "HSE06-D3(BJ)": -1.7, "ωB97M-V": -1.74}, {"member": "SiMe₂(NMe₂)₂ [bis(dimethylamino)dimethylsilane]", "r²SCAN+rVV10": -1.42, "rev-vdW-DF2": -1.24, "optB88-vdW": -1.51, "HSE06-D3(BJ)": -1.48, "ωB97M-V": -1.32}, {"member": "aniline", "r²SCAN+rVV10": -1.49, "rev-vdW-DF2": -1.35, "optB88-vdW": -1.59, "HSE06-D3(BJ)": -1.62, "ωB97M-V": -1.59}, {"member": "hexyne [3-hexyne]", "r²SCAN+rVV10": -1.0, "rev-vdW-DF2": -0.88, "optB88-vdW": -1.1, "HSE06-D3(BJ)": -1.12, "ωB97M-V": -1.0}, {"member": "pyridine", "r²SCAN+rVV10": -1.45, "rev-vdW-DF2": -1.31, "optB88-vdW": -1.52, "HSE06-D3(BJ)": -1.55, "ωB97M-V": -1.52}]}, {"quantity": "the energy of the fastest reaction's top, from the reactants, in eV"}, {"quantity": "the fastest reaction's barrier from the bound molecule, in eV", "methods_and_checks": ["Plane-wave PAW DFT on slabs in the DFT code. Learned potentials proposed the structures, r²SCAN+rVV10 converged them, and any other method is a single point on those. Energies have no zero-point terms. The fastest of the searched reactions is taken for each member, by transition-state theory at 250 °C and 10 Pa, so its sort can change along the series. No rate can exceed the gas's collisions with a site. A star marks what is bound to the surface, and an amorphous face is one small patch, whose sites may not be typical. A product can fall back until its by-product leaves, or until a further step uses it up, which is assumed to take a second. An H atom that splits off an arriving molecule on a metal is assumed not to return. This method's transition states missed our check against measurements: r²SCAN+rVV10 put 18 of 19, mostly of small molecules on silicon and metals, lower against the gas than experiments do, and was off by 0.38 eV on average (76% of their mean size, or 3.7 decades in a rate at 250 °C), and rev-vdW-DF2 by 0.30 eV (59%). A second check judged r²SCAN+rVV10's mean errors by pass marks that we fixed beforehand. Its measurements are mostly of small molecules, and its desorptions mostly of weakly bound ones, near 200 K. The 55 free-energy barriers to desorption from metals were 22% off, mostly too high, which passes, but is no better than guessing one value for all (rev-vdW-DF2 was 30% off, mostly too low, and misses). Without Au and Ag r²SCAN+rVV10's error is 32%, which would miss. The 31 on bare oxides and graphite were 18% off, which passes (rev-vdW-DF2 was 29% off, and misses). The 20 prefactors of desorption were 1.5 decades off, mostly too high, which only just passes, but is no better than guessing one value for all. The 16 free-energy barriers to a first reaction on metals were 26% off, mostly too low, which misses (rev-vdW-DF2 was 26% off, mostly too low, and misses). The 14 free-energy barriers to a layer's decomposition on metals were 51% off, mostly too high, which misses, and is no better than guessing one value for all (rev-vdW-DF2 was 50% off, and misses). The worst was four times too high, in a perfect layer that left its fragments no free site, and 3 more layers gave no value. The 10 chances that a precursor reacts at a collision were 4.2 decades off, too high in 8, which misses, and is no better than guessing one value for all (rev-vdW-DF2 was 4.0 decades off, too high in 8, and misses). About half of those references are our estimates from the dose that saturates a face, whereas the calculation is for its best site. The 12 chances that H₂ or CH₄ reacts at a collision with a metal were 1.6 decades off, too high in 12, which passes (rev-vdW-DF2 was 1.0 decades off, too high in 10, and passes). The 43 full layers' densities were 27% off, which misses. On metals the outcome was right for 42 of 43 molecules that react on heating, and 18 of 27 that leave whole, which misses. Another 5 of its slowest cases hadn't ended. No rate was checked for a precursor of Mo, Ru or Hf, on a native oxide, or for any precursor on a layer. These are calculated steps on ideal slabs, and no forecast of whether or where a film grows, even where the methods agree. A rule that we built on such steps called 22 of 50 published cases of selective deposition rightly (44%), where always saying “no selectivity” gets 25."], "members": [{"member": "AcOH [acetic acid]", "note": "OH* + AcOH → OAc* + H₂O. Its top is the highest structure on the lowest way through all that DFT's search calculated, and may be no true saddle. Its rate, and any one energy for its whole equation, let the by-product leave as the product takes its settled form, which has more bonds to the face. No barrier to that was searched for, so the rate is an upper limit. In r²SCAN+rVV10 its products lie 0.89 eV above that top, which can matter more to its rate.", "r²SCAN+rVV10": 0.36, "rev-vdW-DF2": 0.32, "optB88-vdW": 0.37, "HSE06-D3(BJ)": 0.44, "ωB97M-V": 0.44}, {"member": "BuSH [butanethiol]", "note": "OH* + BuSH → SBu* + H₂O. Another proposed path, which might be lower, came to nothing in DFT. Another reaction is quicker, but mostly turns back (BuSH → SBu* + H*, by S–H scission).", "r²SCAN+rVV10": 1.09, "rev-vdW-DF2": 1.09, "optB88-vdW": 1.17, "HSE06-D3(BJ)": 1.1, "ωB97M-V": 1.31}, {"member": "EtOH [ethanol]", "note": "OH* + EtOH → OEt* + H₂O.", "r²SCAN+rVV10": 0.74, "rev-vdW-DF2": 0.67, "optB88-vdW": 0.72, "HSE06-D3(BJ)": 0.74, "ωB97M-V": 0.86}, {"member": "Hacac [acetylacetone (enol)]", "note": "OH* + Hacac → acac* + H₂O. In r²SCAN+rVV10 its products lie 0.21 eV above that top, which can matter more to its rate.", "r²SCAN+rVV10": 0.3, "rev-vdW-DF2": 0.29, "optB88-vdW": 0.33, "HSE06-D3(BJ)": 0.44, "ωB97M-V": 0.39}, {"member": "aniline", "note": "OH* + aniline → NHPh* + H₂O. In r²SCAN+rVV10 its products lie 0.35 eV above that top, which can matter more to its rate.", "r²SCAN+rVV10": 1.36, "rev-vdW-DF2": 1.34, "optB88-vdW": 1.4, "HSE06-D3(BJ)": 1.45, "ωB97M-V": 1.51}, {"member": "hexyne [3-hexyne]", "note": "O–H* + hexyne → O–(hexyne·H)*. Its top is the highest structure on the lowest way through all that DFT's search calculated, and may be no true saddle. ", "r²SCAN+rVV10": 1.32, "rev-vdW-DF2": 1.25, "optB88-vdW": 1.27, "HSE06-D3(BJ)": 1.45, "ωB97M-V": 1.59}, {"member": "pyridine", "note": "pyridine → C₅H₅N(H)*, with what it took from the face in brackets. Its top is no saddle, but a structure on the way that stands in for one, so it's rough.", "r²SCAN+rVV10": 0.28, "rev-vdW-DF2": 0.2, "optB88-vdW": 0.26, "HSE06-D3(BJ)": 0.27, "ωB97M-V": 0.42}]}, {"quantity": "the fastest reaction's effective free-energy barrier G at 250 °C and 10 Pa, in eV, such that its rate for a site is (kT/h) exp(−G/kT)"}]}